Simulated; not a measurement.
{"material": "amorphous SiO₂/largely crystalline HfO₂ with an oxide layer of 75% Ta and 25% V", "family": "dipole layers between amorphous silica and largely crystalline hafnia", "design": {"dopant": "Ta", "codopant": "V", "share": 25}, "added_cations_1e14_per_cm2": {"Ta": 5.44, "V": 1.81}, "method": "Learned potentials made this structure. NEP89 quenched the two films, and PET-MAD relaxed them, and then, with every mass set to 25 u, melted the middle of the stack at 5000 K, held it at 3200 K for 4.5 ps, cooled it to 1400 K in 9 ps and then to 100 K, and relaxed it. r²SCAN at 500 eV (PAW, Γ point, dipole correction) then relaxed it for up to 12 steps, towards 0.12 eV/Å. Atoms tagged 0 stayed where the potentials put them, and those tagged 2 moved as one body. The undoped stacks' and crystalline oxides' values were calculated beforehand in the DFT code, with the same PAW files. A threshold shift is the vacuum step of a blank, which is the same stack with a layer of HfO₂, less this stack's.", "check_against_measurements": "This method missed its check: for six elements, differences between mean shifts were 0.32 V off, where 0.25 was allowed and predicting no change gives 0.44. That supports a large change's direction, and not its size. The other quantities are unchecked. No measured shift was compared for V.", "limits": "There is no silicon channel, gate metal or fixed charge, and the layer was put at the interface by hand. The potentials have no explicit long-range electrostatics. PET-MAD's energies favour large dipoles more than r²SCAN's do, so it probably exaggerates differences between layers. The slab's free faces can set its gap. The melt's height is fixed by an assumed volume for each oxide, which the added thickness mostly repeats.", "note": "This is one small glass. Its step scatters from glass to glass by 0.6 to 1.2 V, depending on the layer, so only the mean of many is a prediction. A state's shares are as the DFT code divides it among the atoms, and another division would give other shares.", "zero_of_the_shifts": "The blank only adds HfO₂ to HfO₂, which should shift nothing, yet its vacuum step lies 0.26 ± 0.05 V from that of the stack with no layer, for an unknown cause. So the zero of these shifts is unsure by about that much, and those from the blank were mostly more negative than the measured ones. This layer's mean shift is negative from the blank and positive from the stack with no layer, so the calculation doesn't show which way it moves a threshold.", "threshold_shift_of_all_cells_V": {"mean": -0.199, "standard_error": 0.051, "cells": 126, "mean_from_the_stack_with_no_layer": 0.058}, "r2SCAN": {"vacuum_step_hafnia_less_silica_eV": -0.925, "slab_gap_eV": 2.708, "highest_filled_state_shares": {"Si": 0.0, "O": 0.95, "Hf": 0.01, "Ta": 0.03, "V": 0.01}, "lowest_empty_state_shares": {"Si": 0.01, "O": 0.29, "Hf": 0.0, "Ta": 0.04, "V": 0.65}, "threshold_shift_V": 0.074, "largest_force_left_eV_per_angstrom": 0.107, "dopants": {"Ta": {"effective_coordination_number": 5.07, "oxygen_bond_angstrom": 1.938, "share_of_its_oxygens_on_Si": 0.04, "share_of_its_oxygens_on_Hf": 0.62}, "V": {"effective_coordination_number": 3.77, "oxygen_bond_angstrom": 1.702, "share_of_its_oxygens_on_Si": 0.12, "share_of_its_oxygens_on_Hf": 0.25}}, "Si_O_Si_bridges": 47, "oxygens_on_one_Si": 2, "O_O_bonds": 0}, "structure_from_the_learned_potentials": {"cell_angstrom": [10.5, 10.5, 30.0], "elements": "Si O Si O O O O O O Si O O O O Si Si O Si O Si O O O O Si O Si Si O O Si O O Si Si Si O O O Si O Si O O O Si Si Si Si O O O O O O O O O O O Si Si O O Si O O Si O O O O O O O Hf Hf O O Hf O O O Hf O O Hf O Hf O O Hf O Hf O O Hf Hf O O Hf O O Hf O O O O Hf Hf Hf O O O O O Hf O Hf O O O O O O O O Hf Hf O O O Hf Hf Hf O O O O O O Hf Hf O Ta Ta Ta O O O O O O O O O O O O O V O Ta O O O Ta O Ta O V O", "tags": "0001010000110101000111100111100111110110010100100001100100011101111000111121211111212121212121111122121121212222111221222221121112212212122212221111111111111111111111111111", "positions_angstrom": [[9.522, 5.212, 6.5], [1.116, 10.161, 7.71], [8.882, 2.516, 6.493], [1.439, 9.961, 11.743], [2.77, 6.05, 5.667], [8.184, 2.986, 12.478], [8.828, 3.955, 5.716], [6.67, 3.954, 9.066], [2.35, 8.626, 5.785], [1.227, 9.735, 6.121], [0.284, 7.646, 12.566], [9.094, 5.556, 12.579], [7.623, 1.512, 6.226], [4.564, 8.078, 10.317], [9.323, 7.994, 6.439], [3.384, 4.412, 9.231], [2.025, 3.406, 5.405], [4.542, 7.228, 8.95], [2.175, 1.933, 7.456], [2.598, 0.483, 11.273], [8.521, 1.237, 10.563], [0.745, 1.893, 9.578], [2.218, 2.017, 11.665], [5.944, 7.46, 8.132], [6.15, 8.318, 6.752], [3.904, 0.34, 12.221], [9.303, 7.105, 12.099], [10.219, 8.048, 9.51], [2.793, 0.344, 9.655], [8.635, 5.38, 7.867], [1.447, 2.0, 5.998], [7.296, 9.388, 10.526], [6.15, 2.122, 11.004], [7.107, 9.254, 12.146], [9.18, 4.104, 11.835], [1.243, 2.945, 10.753], [1.71, 0.561, 5.277], [4.251, 3.093, 9.553], [5.642, 8.688, 12.561], [3.375, 7.465, 6.236], [9.518, 6.581, 5.657], [7.512, 1.669, 11.787], [7.717, 8.217, 6.332], [4.276, 5.724, 9.536], [3.365, 7.484, 7.861], [2.111, 4.739, 6.381], [1.47, 8.341, 11.69], [8.258, 4.146, 8.842], [6.875, 0.624, 7.392], [3.033, 4.495, 7.676], [9.944, 7.774, 7.946], [4.342, 0.499, 15.108], [0.179, 3.507, 11.817], [5.924, 9.937, 6.844], [8.842, 2.826, 8.091], [9.857, 9.588, 9.865], [4.935, 7.755, 5.78], [0.576, 4.932, 6.879], [10.242, 9.147, 5.751], [1.232, 7.864, 10.125], [8.429, 10.315, 9.801], [5.791, 2.661, 9.514], [5.98, 1.523, 8.384], [9.273, 7.121, 10.465], [4.478, 7.758, 11.914], [8.882, 4.357, 10.281], [8.181, 8.135, 12.68], [1.67, 0.915, 8.608], [10.326, 1.927, 6.121], [8.086, 10.448, 8.237], [2.031, 4.223, 10.118], [2.917, 7.969, 12.303], [3.372, 9.315, 18.417], [2.384, 2.12, 14.662], [1.436, 4.644, 24.718], [8.76, 6.619, 17.383], [8.441, 6.089, 23.188], [6.276, 3.171, 16.044], [8.462, 8.801, 19.965], [10.15, 7.58, 20.585], [1.389, 1.32, 20.85], [0.808, 9.006, 19.793], [6.684, 2.253, 22.712], [8.274, 10.139, 18.453], [1.429, 2.2, 24.655], [4.752, 8.148, 15.974], [3.184, 3.496, 24.294], [1.033, 6.082, 20.99], [6.686, 3.503, 24.298], [5.901, 3.992, 18.472], [4.939, 9.894, 24.715], [3.354, 2.344, 20.687], [10.182, 7.496, 22.697], [1.562, 0.044, 18.883], [8.415, 1.129, 21.184], [9.94, 0.882, 18.876], [9.106, 2.818, 17.642], [3.481, 7.592, 17.463], [6.689, 10.223, 22.901], [8.442, 9.901, 24.712], [6.72, 2.311, 20.579], [3.189, 4.967, 22.903], [5.411, 8.947, 20.234], [6.827, 7.466, 20.462], [10.185, 10.222, 22.891], [2.817, 3.98, 19.703], [3.184, 2.246, 22.707], [3.303, 1.092, 19.156], [4.939, 0.837, 23.192], [10.189, 8.75, 24.281], [1.436, 0.834, 23.18], [10.177, 2.25, 22.701], [4.952, 5.162, 15.089], [7.943, 1.268, 17.005], [8.478, 6.427, 21.123], [8.437, 2.208, 24.664], [4.939, 6.085, 23.191], [7.099, 6.614, 15.983], [3.19, 8.748, 24.285], [6.699, 7.501, 22.706], [3.192, 7.494, 22.702], [3.191, 10.219, 22.894], [4.933, 4.646, 24.723], [10.46, 2.687, 16.219], [5.045, 3.5, 20.785], [1.438, 7.453, 24.65], [8.298, 3.092, 19.645], [1.268, 5.212, 19.176], [9.995, 2.169, 20.551], [8.448, 7.457, 24.663], [6.688, 4.974, 22.909], [1.374, 0.373, 16.947], [8.436, 0.841, 23.186], [1.438, 6.08, 23.184], [4.531, 5.126, 19.488], [4.932, 2.203, 24.668], [5.178, 0.981, 17.403], [4.944, 7.454, 24.661], [8.438, 4.651, 24.719], [10.187, 4.967, 22.898], [5.248, 6.218, 20.945], [6.694, 8.751, 24.291], [10.184, 3.497, 24.29], [1.44, 9.894, 24.705], [4.96, 10.391, 19.139], [1.253, 5.979, 15.629], [3.995, 1.611, 13.678], [4.942, 0.98, 20.985], [9.949, 6.252, 15.674], [8.243, 4.575, 17.135], [1.931, 7.581, 16.234], [8.553, 8.633, 17.075], [2.34, 5.495, 14.119], [7.168, 6.591, 18.67], [6.768, 0.729, 19.335], [1.608, 4.962, 17.082], [7.353, 0.291, 12.653], [0.164, 3.477, 19.093], [4.781, 5.977, 17.542], [4.734, 6.241, 12.475], [1.006, 1.415, 15.561], [2.903, 6.459, 19.034], [6.252, 4.849, 16.818], [4.013, 3.616, 13.074], [0.165, 0.556, 14.531], [6.859, 9.997, 15.223], [6.538, 8.471, 16.224], [10.225, 6.543, 18.75], [6.098, 1.236, 15.825], [6.286, 9.254, 17.925], [4.043, 5.153, 13.701], [5.809, 1.998, 13.948]]}, "structure_after_r2SCAN": {"cell_angstrom": [10.5, 10.5, 30.0], "elements": "Si O Si O O O O O O Si O O O O Si Si O Si O Si O O O O Si O Si Si O O Si O O Si Si Si O O O Si O Si O O O Si Si Si Si O O O O O O O O O O O Si Si O O Si O O Si O O O O O O O Hf Hf O O Hf O O O Hf O O Hf O Hf O O Hf O Hf O O Hf Hf O O Hf O O Hf O O O O Hf Hf Hf O O O O O Hf O Hf O O O O O O O O Hf Hf O O O Hf Hf Hf O O O O O O Hf Hf O Ta Ta Ta O O O O O O O O O O O O O V O Ta O O O Ta O Ta O V O", "tags": "0001010000110101000111100111100111110110010100100001100100011101111000111121211111212121212121111122121121212222111221222221121112212212122212221111111111111111111111111111", "positions_angstrom": [[9.522, 5.212, 6.5], [1.116, 10.161, 7.71], [8.882, 2.516, 6.493], [1.513, 9.948, 11.754], [2.77, 6.05, 5.667], [8.223, 2.991, 12.459], [8.828, 3.955, 5.716], [6.67, 3.954, 9.066], [2.35, 8.626, 5.785], [1.227, 9.735, 6.121], [0.359, 7.624, 12.56], [9.131, 5.559, 12.566], [7.623, 1.512, 6.226], [4.581, 8.114, 10.29], [9.323, 7.994, 6.439], [3.388, 4.413, 9.229], [2.025, 3.406, 5.405], [4.542, 7.228, 8.95], [2.175, 1.933, 7.456], [2.652, 0.484, 11.262], [8.528, 1.25, 10.536], [0.748, 1.894, 9.572], [2.251, 2.011, 11.638], [5.944, 7.46, 8.132], [6.15, 8.318, 6.752], [3.992, 0.335, 12.162], [9.368, 7.105, 12.099], [10.259, 8.062, 9.504], [2.805, 0.346, 9.64], [8.635, 5.38, 7.867], [1.447, 2.0, 5.998], [7.353, 9.36, 10.504], [6.165, 2.124, 10.999], [7.172, 9.245, 12.121], [9.214, 4.109, 11.822], [1.266, 2.938, 10.746], [1.71, 0.561, 5.277], [4.256, 3.096, 9.548], [5.705, 8.692, 12.536], [3.375, 7.465, 6.236], [9.518, 6.581, 5.657], [7.533, 1.681, 11.777], [7.717, 8.217, 6.332], [4.271, 5.731, 9.54], [3.365, 7.484, 7.861], [2.111, 4.739, 6.381], [1.538, 8.332, 11.678], [8.258, 4.146, 8.842], [6.875, 0.624, 7.392], [3.033, 4.495, 7.676], [9.944, 7.774, 7.946], [4.604, 0.535, 15.049], [0.208, 3.506, 11.814], [5.924, 9.937, 6.844], [8.842, 2.826, 8.091], [9.901, 9.609, 9.851], [4.935, 7.755, 5.78], [0.576, 4.932, 6.879], [10.242, 9.147, 5.751], [1.278, 7.879, 10.109], [8.462, 10.322, 9.79], [5.794, 2.662, 9.512], [5.98, 1.523, 8.384], [9.328, 7.135, 10.468], [4.543, 7.768, 11.88], [8.906, 4.359, 10.27], [8.253, 8.145, 12.68], [1.67, 0.915, 8.608], [10.326, 1.927, 6.121], [8.086, 10.448, 8.237], [2.036, 4.225, 10.111], [2.984, 7.943, 12.291], [3.616, 9.463, 18.268], [2.584, 2.122, 14.579], [1.694, 4.793, 24.595], [9.024, 6.757, 17.267], [8.7, 6.238, 23.065], [6.675, 3.288, 15.895], [8.71, 8.94, 19.866], [10.395, 7.718, 20.473], [1.642, 1.462, 20.724], [1.056, 9.156, 19.692], [6.942, 2.402, 22.589], [8.529, 10.27, 18.347], [1.688, 2.35, 24.533], [5.022, 8.295, 15.837], [3.443, 3.645, 24.172], [1.296, 6.226, 20.867], [6.944, 3.652, 24.176], [6.139, 4.115, 18.301], [5.197, 10.044, 24.592], [3.606, 2.493, 20.562], [10.441, 7.645, 22.574], [1.813, 0.178, 18.777], [8.675, 1.284, 21.063], [10.188, 1.025, 18.763], [9.326, 2.964, 17.531], [3.739, 7.74, 17.303], [6.947, 10.372, 22.779], [8.7, 10.05, 24.59], [6.971, 2.437, 20.462], [3.447, 5.116, 22.78], [5.66, 9.085, 20.08], [7.082, 7.598, 20.341], [10.444, 10.371, 22.768], [3.06, 4.132, 19.593], [3.442, 2.395, 22.584], [3.549, 1.241, 19.029], [5.198, 0.987, 23.07], [10.447, 8.899, 24.158], [1.695, 0.984, 23.057], [10.436, 2.399, 22.578], [5.163, 5.172, 14.971], [8.202, 1.365, 16.894], [8.732, 6.553, 20.996], [8.696, 2.357, 24.541], [5.198, 6.235, 23.068], [7.355, 6.734, 15.858], [3.449, 8.898, 24.162], [6.958, 7.65, 22.583], [3.451, 7.644, 22.579], [3.449, 10.368, 22.771], [5.191, 4.796, 24.6], [10.689, 2.801, 16.112], [5.303, 3.638, 20.621], [1.697, 7.602, 24.528], [8.528, 3.214, 19.504], [1.519, 5.362, 19.058], [10.252, 2.313, 20.423], [8.707, 7.606, 24.54], [6.946, 5.123, 22.786], [1.559, 0.446, 16.834], [8.695, 0.991, 23.063], [1.696, 6.23, 23.061], [4.783, 5.266, 19.335], [5.19, 2.353, 24.546], [5.439, 1.186, 17.3], [5.202, 7.603, 24.538], [8.696, 4.8, 24.597], [10.446, 5.117, 22.776], [5.504, 6.351, 20.792], [6.952, 8.9, 24.168], [10.443, 3.646, 24.168], [1.698, 10.044, 24.583], [5.206, 10.543, 19.009], [1.474, 6.07, 15.501], [4.184, 1.599, 13.621], [5.194, 1.123, 20.858], [10.18, 6.405, 15.553], [8.51, 4.733, 17.035], [2.214, 7.663, 16.063], [8.8, 8.762, 16.97], [2.546, 5.502, 13.998], [7.409, 6.742, 18.536], [7.027, 0.852, 19.226], [1.824, 5.076, 16.962], [7.407, 0.282, 12.605], [0.389, 3.639, 18.976], [5.035, 6.114, 17.385], [4.86, 6.243, 12.369], [1.171, 1.482, 15.463], [3.153, 6.599, 18.866], [6.514, 4.978, 16.671], [4.18, 3.597, 12.965], [0.293, 0.641, 14.448], [7.147, 10.126, 15.11], [6.809, 8.603, 16.104], [10.479, 6.702, 18.636], [6.391, 1.361, 15.73], [6.533, 9.421, 17.781], [4.227, 5.132, 13.596], [6.005, 2.068, 13.86]]}, "run_times": ["melt and quench of 2 cells with the learned potential PET-MAD, 64 runs (172 atoms): 2,149 to 5,078 s each on 4 vCPUs (AMD EPYC, Intel Xeon).", "r²SCAN relaxation, 128 runs (172 atoms): 144 to 738 s each on 16 vCPUs (AMD EPYC, Intel Xeon).", "HSE06 single point, 4 runs (172 atoms): 580 to 1,245 s each on 16 vCPUs (AMD EPYC, Intel Xeon)."]}